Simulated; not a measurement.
{"formula": "MnIr3Al2", "space_group": "P4/mmm", "property": "Bader charges", "method": {"name": "r²SCAN, with Bader's analysis of the density", "program": "our DFT code", "known_error": "In our tests on over 100 crystals, our DFT code's and VASP's mean charges of an element differed by 0.01 e in the median, and by about 0.3 e at most, in perchlorates, where our DFT code's match a calculation with all the electrons."}, "notes": ["Sites are numbered by element in the order of the structure's list, and are given only where an element's atoms differ by 0.05 e or more.", "A Bader charge is not an oxidation state: in a salt it's usually smaller, and in an alloy it also counts how the atoms share the space.", "Our own script averages the atoms' charges, and gives any maximum of the density on a bond between two like atoms of a non-metal or metalloid to those atoms.", "Electrons between the atoms, as in an electride, count as an atom's unless the density has a maximum there.", "The values leave out spin–orbit coupling.", "The remaining notes are on the crystal's structure and ground state.", "r²SCAN can give a metal moments that are too large, or that the real one lacks, and can choose the wrong order."], "caution": "The crystal's structure or ground state is in some doubt; see the notes after the results.", "structure": {"cell": {"a": 3.009, "c": 9.052}, "sites": [["Mn", "1a", 0, 0, 0], ["Ir", "1d", 0.5, 0.5, 0.5], ["Ir", "2h", 0.5, 0.5, 0.175], ["Al", "2g", 0, 0, 0.3324]], "relaxed_in": "r²SCAN", "starting_structure": "a calculated one from the Alexandria database"}, "values": {"mean_charges_e": {"Mn": 0.96, "Ir": -1.84, "Al": 2.28}, "charges_of_unlike_sites_e": {"Ir1": -2.12, "Ir2": -1.69}, "mean_basin_volumes_Å3": {"Mn": 9.5, "Ir": 21.4, "Al": 4.2}}, "ground_state": {"method": "r²SCAN", "program": "our DFT code", "energy_above_hull_meV_per_atom": 15, "magnetic_order": "antiferromagnetic"}, "notes_on_the_results": {"notes": ["The remaining notes are on the crystal's structure and ground state.", "The crystal lies 15 meV per atom above another structure of this formula, one built by analogy with a form of MnNi₃Al₂, in space group P-3m1.", "A non-collinear magnetic order, of which none was calculated, is likely to be lower."]}, "run_times": {"this_property": ["Our DFT code, r²SCAN single point with Bader charges (12 atoms, 512 k-points, spin-polarised): 17 s on 16 vCPUs (AMD EPYC)."]}}